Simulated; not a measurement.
{"formula": "Ni4Pt2O9", "space_group": "P-3c1", "property": "relaxed structure and formation energy", "method": {"name": "r²SCAN+U (U = 2.4 eV on Ni)", "program": "our DFT code", "known_error": "On oxides and halides with a U in our tests, it missed measured formation enthalpies by 0.03 eV per atom and volumes by 1% on average. Its competing phases and elements may have used any of our builds. Put on one zero, their energies agreed within 0.13 meV per atom in nine of ten, but about one magnetic run in fifty ended in another state."}, "notes": ["A learned potential took the relaxation's first steps, and DFT finished it. No distortion of lower symmetry was looked for, except any that an order of spins or orbitals brings, so the crystal may be unstable against one.", "The values with spin–orbit coupling rest on a further run, with no atom moved and the spins started along c. All the others leave it out. In our tests on six compounds, our DFT code and VASP differed by 0.01 eV per atom on average in the coupling's effect on the formation energy.", "The hull is built from a list of measured and predicted phases of these elements, in the same method. Most of those were relaxed by a learned potential and then loosely by DFT, which in a few left the potential's cell as it was.", "The energies of the metals with a U, and of O₂, F₂ and Cl₂, each have a shift that is fitted to measured formation enthalpies.", "The states at the Fermi level are averaged over about 0.1 eV.", "A label such as Ni1 counts that element's sites, in the structure's order.", "The formation energy is relative to Ni's fitted energy, fcc Pt and O₂'s fitted energy.", "Our list of phases has no other structure of this formula, so none was compared.", "r²SCAN+U can choose the wrong magnetic order, or give one to a crystal that really has none."], "caution": "Some of these results are doubtful; see the notes after them.", "values": {"formation_energy_eV_per_atom": -0.923, "energy_above_hull_meV_per_atom": 33, "band_gap_eV": 0.0, "states_at_fermi_level_per_eV_per_atom": 0.23, "unenhanced_sommerfeld_coefficient_mJ_per_K2_per_mol_of_atoms": 0.55, "density_g_per_cm3": 8.44, "volume_Å3_per_atom": 10.09, "magnetic_order": "ferromagnetic", "kind_of_order_is_decided_in_this_method": true, "net_moment_μB_per_formula_unit": 6.0, "formation_energy_with_spin_orbit_eV_per_atom": -0.935, "band_gap_with_spin_orbit_eV": 0.0, "states_at_fermi_level_with_spin_orbit_per_eV_per_atom": 0.24, "dimensions_of_bonding": 3, "is_polar": false, "nearest_neighbours_Å": {"Ni–O": 1.98, "Pt–O": 1.99}, "neighbours": {"Ni1": "6 O (3 at 1.98 and 3 at 2.03 Å) [NiO₆ octahedron, angles 83 to 99°]", "Ni2": "6 O (3 at 2.01 and 3 at 2.07 Å) [NiO₆ octahedron, angles 81 to 100°]", "Pt": "6 O (3 at 1.99 and 3 at 2.05 Å) [PtO₆ octahedron, angles 79 to 101°]", "O1": "2 Ni at 2.01 Å and 2 Pt at 2.05 Å", "O2": "3 Ni (1 at 1.98, 1 at 2.03 and 1 at 2.07 Å) and 1 Pt at 1.99 Å"}, "shortest_distances_of_other_pairs_Å": {"Ni–Ni": 2.68, "Pt–Pt": 2.77, "Ni–Pt": 2.95}, "lowest_mixture_of_other_formulas": [{"formula": "Ni7O8", "space_group": "Fm-3m", "share_of_atoms": 0.571, "formation_energy_eV_per_atom": -1.166, "structure_is_from": "our own calculations"}, {"formula": "PtO2", "space_group": "Pnnm", "share_of_atoms": 0.4, "formation_energy_eV_per_atom": -0.724, "structure_is_from": "the Materials Project"}, {"formula": "O2", "share_of_atoms": 0.029}], "energy_above_that_mixture_meV_per_atom": 33}, "structure": {"cell": {"a": 5.051, "c": 13.697}, "sites": [["Ni", "4d", "1/3", "2/3", 0.0136], ["Ni", "4d", "1/3", "2/3", 0.3179], ["Pt", "4c", 0, 0, 0.1489], ["O", "6f", 0.2983, 0, 0.25], ["O", "12g", 0.0241, 0.3609, 0.9179]], "relaxed_in": "r²SCAN+U (U = 2.4 eV on Ni)", "before_relaxation": {"source": "a calculated one from the Alexandria database", "space_group": "P-3c1", "cell": {"a": 5.119, "c": 13.893}, "sites": [["Ni", "4d", "1/3", "2/3", 0.0152], ["Ni", "4d", "1/3", "2/3", 0.3182], ["Pt", "4c", 0, 0, 0.1493], ["O", "6f", 0.2986, 0, 0.25], ["O", "12g", 0.0265, 0.3589, 0.9171]]}}, "notes_on_the_results": {"notes": ["Through its 6 O, Ni1 shares a face with 1 Ni, edges with 3 Ni, and corners with 3 Ni (Ni–O–Ni 134°) and 6 Pt. Through its 6 O, Ni2 shares a face with 1 Ni, edges with 3 Pt, and corners with 6 Ni (Ni–O–Ni 119 to 134°) and 3 Pt. Through its 6 O, Pt shares a face with 1 Pt, edges with 3 Ni, and corners with 9 Ni.", "The Ni ions lie on a symmetry axis and, by a rough count from the net moment, may have their d level partly filled, and no run started from a Jahn–Teller distortion that alternates from ion to ion. So r²SCAN+U could have missed a gap that needs such a distortion, or an order of the orbitals or charges.", "Occupations of the d shells' natural orbitals, out of 1 for each spin, with U = 2.4 eV on Ni: Ni1, majority 1.00, 0.99 × 2, 0.92 × 2 and minority 1.00, 0.99 × 2, 0.20 × 2; Ni2, majority 1.00 × 3, 0.97 × 2 and minority 0.99 × 3, 0.16 × 2.", "The electrons with a U may settle in several states, and this is the lowest that a search found in this cell.", "Its Fermi level lies about 0.5 eV below a gap of about 1.4 eV, with 4 holes between them for every 30 atoms.", "The crystal comes out as a metal with its U, which suits insulators: a U favours moments, and an order of charges or orbitals that would open a gap can be missed."]}, "run_times": {"relaxation_and_ground_state": ["The learned potential PET-OMat, first guess at the structure, which DFT may not use (30 atoms): 12 s on 4 vCPUs (AMD EPYC).", "Our DFT code, r²SCAN+U single point, 4 runs (30 atoms, 36 k-points, spin-polarised): from 19 s (light settings) to 30 s on 4 vCPUs (Intel Xeon), summing to 1.8 min.", "Our DFT code, r²SCAN+U single point, 19 runs: from 8 s (30 atoms, 144 k-points, spin-polarised, light settings) to 9.7 min (120 atoms, 144 k-points, spin-polarised) on 16 vCPUs, summing to 25 min.", "Our DFT code, r²SCAN+U search for the lowest filling of the orbitals, 2 runs (30 atoms, 9 k-points, spin-polarised, light settings): 35 to 58 s each on 4 vCPUs (Intel Xeon).", "Our DFT code, r²SCAN+U relaxation, 3 runs (spin-polarised): from 36 s (30 atoms, 144 k-points, 7 steps) to 3.0 min (30 atoms, 576 k-points, 6 steps) on 16 vCPUs, summing to 5.8 min.", "Our DFT code, r²SCAN+U single point with band energies, 2 runs (30 atoms, 576 k-points, spin-polarised): 91 s (bands at 24 k-points) and 1.9 min (bands at 122 k-points) on 16 vCPUs (Intel Xeon).", "Our DFT code, r²SCAN+U single point with density of states (30 atoms, 72 k-points, 576-point k-mesh for the density of states, spin-polarised): 27 s on 16 vCPUs (Intel Xeon).", "Our DFT code, r²SCAN+U+SOC single point with density of states (30 atoms, 72 k-points, 576-point k-mesh for the density of states): 2.8 min on 16 vCPUs (Intel Xeon).", "Together these used 10 vCPU-hours."]}}